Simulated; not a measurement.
{"formula": "PbAc2NiO6", "space_group": "C2/m", "property": "band gap", "method": {"name": "HSE06, without phonons or spin–orbit coupling, but for the values that name the coupling", "program": "dft", "known_error": "In our tests on 44 magnetic insulators of 3d metals, HSE06 missed the measured gap, mostly an edge of absorption, by 0.7 eV on average, and was usually too wide."}, "notes": ["Whether the gap is direct is judged in the zone of the magnetic cell, which is twice as large as the crystal's primitive cell and folds its bands.", "That is with the moments along c, and is only an estimate, since a magnet's band edges may be other states in the two methods.", "The remaining notes are on the crystal's structure and ground state.", "r²SCAN+U can choose the wrong magnetic order, or give one to a crystal that really has none."], "structure": {"cell": {"a": 10.094, "b": 5.79, "c": 5.903, "beta": 124.93}, "sites": [["Pb", "2a", 0, 0, 0], ["Ni", "2d", 0, 0.5, 0.5], ["Ac", "4i", 0.2474, 0, 0.7354], ["O", "4i", 0.2544, 0, 0.1635], ["O", "8j", 0.0528, 0.2549, 0.309]], "relaxed_in": "r²SCAN+U (U = 2.4 eV on Ni)", "starting_structure": "a calculated one from the Alexandria database"}, "values": {"band_gap_eV": 2.3, "gap_type": "direct", "least_direct_gap_eV": 2.3, "band_gap_with_spin_orbit_eV": 2.31, "sizes_of_the_largest_moments_within_atomic_spheres_μB": {"Ni": 1.69}}, "ground_state": {"method": "r²SCAN+U", "program": "dft", "energy_above_hull_meV_per_atom": 26, "band_gap_eV": 1.54, "band_gap_with_spin_orbit_eV": 1.54, "magnetic_order": "antiferromagnetic"}, "notes_on_the_results": {"notes": ["The gap with spin–orbit coupling is HSE06's, plus the 0.01 eV that the coupling adds to the gap in r²SCAN+U on this structure."]}, "run_times": {"this_property": ["HSE06 single point with band energies (20 atoms, 24 k-points, bands at 3 k-points, spin-polarised): 52 s on 32 vCPUs (Intel Xeon)."]}}